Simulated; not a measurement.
{"property": "binding energies and charge levels of a defect pair", "host": "α-quartz SiO₂", "formula": "SiO2", "space_group": "P3_221", "defect": "Zr on a site of Si next to Zr on a site of Si", "symbol": "Zr_Si–Zr_Si", "method": "The defects' values and the gaps are calculated by DFT, and not measured. The main ones are the hybrid HSE06's, with PBE0's and r²SCAN's beside them where those were obtained. The program is the DFT code, a plane-wave PAW code, at 420 eV, with one mean-value k-point in each supercell. In every functional the cell is held at r²SCAN's lattice, and the host's sites and the distances between them are r²SCAN's. At each charge r²SCAN relaxed many starts in the small cell (sites, bonds made or broken, spins and random moves), and the best of those in the main cell. HSE06 then relaxed the best few at the charges that might be stable, with further starts where a carrier might settle on one atom. PBE0, whose gap is wider, relaxed HSE06's lowest states again. Charged cells have Kumagai and Oba's correction (Phys. Rev. B 89, 195205), by our own code, with the static permittivity. Band edges are the perfect crystal's in the same functional, a hybrid's from a coarse mesh plus r²SCAN's change to a fine one, and they aren't shifted to the measured gap. As a check of the size, r²SCAN's lowest structures were relaxed again in the large cell. There is no spin–orbit coupling, dispersion term or vibrational energy. Each run's spin is collinear and fixed. Open shells with no net spin were tried only on dangling bonds in a covalent crystal, or where some moments had turned over by themselves. Holes on separate anions were mostly tried only with parallel spins, so their net spin is undecided.", "known_error": "Against 60 measured levels of pairs, most of them in Si and none a deep one in an oxide, this method's HSE06 missed by 0.09 eV on average and by at most 0.42, so close levels or spins may be in the wrong order, and 14 of the 60 came out metastable or at or beyond a band's edge. Against 18 measured binding energies HSE06 missed by 0.21 eV on average and by at most 0.74, nearly always binding too strongly. Other functionals' values weren't checked against measurements. Levels in wide-gap oxides and nitrides are probably less sure, since they move with the share of exact exchange. The large cell moved about 95% of r²SCAN's levels and bindings by 0.09 eV or less, though it tends to move a layered host's further. Searching 61 defects again, with three times the random moves, found a lower state in HSE06 for 5 of them, by 0.2 to 0.5 eV, and at 7 of 183 stable charges.", "definitions": "The two parts are nearest neighbours of their kinds of site, and an interstitial lies beside its partner or on an atom beside it. A binding energy is the separate parts' energy less the pair's, so it's positive where they attract. At a fixed charge the parts share it in the cheapest way that their counted states allow, which may leave a hole (h⁺) or an electron (e⁻) to the crystal. At a given Fermi level each has its own stable charge, and electrons come and go at that level. A neutral defect is the lowest of its neutral state and its charged ones with their carriers given to the crystal, at the band's edge or self-trapped. Each charge has the lowest sites, shape and spin that were found for it, so a level may join states on unlike sites. Levels are thermodynamic. Stable charges, structures and unlabelled values are HSE06's. A level at or just beyond an edge is of a localised state, and may lie inside the real gap, above all where HSE06's is too narrow. Another functional's values are for the same charges, from its own valence band, and may lie outside its own gap. They're left out where no such state was obtained in it, or its lowest isn't counted. A state isn't counted if a carrier has over 30% of its weight spread on the far half of the atoms, so shallow, hydrogen-like levels are missing, and such a donor or acceptor shows as charged across the gap. Nor is one in which the host breaks down at an extreme charge, by joining its anions with more holes than the parts bring or by further atoms leaving their sites, though most that have a milder charge's shape do count, as do most pairs with v_O at +2. Such states weren't searched in full. A state's energy is its cell's less the perfect cell's, with its electrons exchanged at the valence band's top and no reservoir for its atoms. Its nearest atoms are in Å from its middle. An atom's moment is the spin in its share of the cell, which can be a neighbour's dangling bond's. A small v is a vacancy.", "notes_with_values_in_HSE06_unless_they_name_another_method": ["Some of these results are doubtful; see the notes after them."], "band_gap_eV": {"HSE06": 7.78, "PBE0": 8.55, "r2SCAN": 6.6}, "binding_energies": {"at_fixed_charge": [{"reaction": "Zr_Si(0) + Zr_Si(0) + h⁺ → Zr_Si–Zr_Si(+1)", "binding_eV": {"HSE06": 0.48}}, {"reaction": "Zr_Si(0) + Zr_Si(0) → Zr_Si–Zr_Si(0)", "binding_eV": {"HSE06": -0.24, "PBE0": -0.24, "r2SCAN": -0.22, "r2SCAN_in_the_large_cell": -0.24}}, {"reaction": "Zr_Si(-1) + Zr_Si(0) → Zr_Si–Zr_Si(-1)", "binding_eV": {"HSE06": 0.29, "PBE0": 0.3, "r2SCAN": 0.32, "r2SCAN_in_the_large_cell": 0.38}}], "by_fermi_level_in_HSE06": [{"fermi_level": "the valence band's top", "reaction": "Zr_Si(0) + Zr_Si(0) → Zr_Si–Zr_Si(+1) + e⁻", "binding_eV": {"HSE06": 0.48}}, {"fermi_level": "mid-gap", "reaction": "Zr_Si(0) + Zr_Si(0) → Zr_Si–Zr_Si(0)", "binding_eV": {"HSE06": -0.24}}, {"fermi_level": "the conduction band's bottom", "reaction": "Zr_Si(-1) + Zr_Si(-1) → Zr_Si–Zr_Si(-1) + e⁻", "binding_eV": {"HSE06": 0.02}}], "between_neutral_defects_in_HSE06": {"binding_eV": {"HSE06": -0.24}, "with_their_carriers_in_the_crystal": []}}, "stable_charges_in_HSE06": [1, 0, -1], "charge_transition_levels": [{"transition": "(+1/0)", "above_valence_band_eV": {"HSE06": 0.72, "PBE0": 1.12, "r2SCAN": 0.0, "r2SCAN_in_the_large_cell": -0.09}, "below_conduction_band_in_HSE06_eV": 7.06}, {"transition": "(0/-1)", "above_valence_band_eV": {"HSE06": 6.97, "PBE0": 7.36, "r2SCAN": 6.02, "r2SCAN_in_the_large_cell": 5.95}, "below_conduction_band_in_HSE06_eV": 0.82}], "parts_alone": {"Zr_Si": {"stable_charges_in_HSE06": [0, -1], "charge_transition_levels": [{"transition": "(0/-1)", "above_valence_band_eV": {"HSE06": 7.5, "PBE0": 7.9, "r2SCAN": 6.55, "r2SCAN_in_the_large_cell": 6.57}, "below_conduction_band_in_HSE06_eV": 0.28}]}}, "states": [{"method": "HSE06", "charge": 1, "stable_for_fermi_levels_eV": [0.0, 0.72], "net_spin_μB": 1, "structure": "One Zr lies between the sites, with 6 O at 1.91 to 2.83 Å. One Zr lies 0.40 Å from a 4-fold site of Si, with 4 O at 1.91 to 2.11 Å. A 4-fold site of Si is empty, 1.13 Å from the Zr and 2.71 Å from the Zr. Those two atoms are 3.78 Å apart. Its largest moments, in μB, are 0.89 on O.", "energy_eV": {"HSE06": -7100.816}, "of_which_Kumagai_Oba_correction_eV": 0.604, "nearest_atoms": ["Zr -0.16 -1.31 -0.95", "Zr 0.43 1.68 1.29", "O -0.82 0.20 0.46", "O 1.53 -0.33 -0.75", "O -0.79 -2.31 0.54", "O 1.57 2.57 0.05", "O 1.63 1.14 2.69", "O -0.54 3.06 2.19", "O -1.34 -0.13 -1.94"], "next_state_found": {"method": "HSE06", "higher_by_eV": {"HSE06": 0.1}, "net_spin_μB": 1, "structure": "One Zr lies 0.42 Å from a 4-fold site of Si, with 4 O at 1.91 to 2.10 Å. One Zr lies between the sites, with 6 O at 1.91 to 2.69 Å. A 4-fold site of Si is empty, 2.74 Å from the Zr and 1.19 Å from the Zr. Those two atoms are 3.88 Å apart. Its largest moments, in μB, are 0.86 on O and 0.10 on O."}}, {"method": "HSE06", "charge": 0, "stable_for_fermi_levels_eV": [0.72, 6.97], "net_spin_μB": 0, "structure": "One Zr lies 0.49 Å from a 4-fold site of Si, with 4 O at 1.91 to 1.94 Å. One Zr lies on a 4-fold site of Si, with 4 O at 1.91 to 1.94 Å. Those two atoms are 3.48 Å apart.", "energy_eV": {"HSE06": -7100.096}, "of_which_Kumagai_Oba_correction_eV": 0, "nearest_atoms": ["Zr -0.40 -1.34 -1.04", "Zr 0.40 1.34 1.04", "O -0.69 -0.09 0.38", "O -1.04 -2.91 -0.13", "O -0.79 2.67 1.76", "O -1.48 -0.53 -2.43", "O 1.60 0.70 2.42", "O 1.53 2.03 -0.37", "O 1.50 -1.10 -1.37"], "next_state_found": {"method": "HSE06", "higher_by_eV": {"HSE06": 0.07}, "net_spin_μB": 0, "structure": "One Zr lies on a 4-fold site of Si, with 4 O at 1.91 to 1.94 Å. One Zr lies 0.50 Å from a 4-fold site of Si, with 4 O at 1.91 to 1.94 Å. Those two atoms are 3.51 Å apart."}}, {"method": "HSE06", "charge": -1, "stable_for_fermi_levels_eV": [6.97, 7.78], "net_spin_μB": 1, "structure": "One Zr lies on a 4-fold site of Si, with 4 O at 1.93 to 1.98 Å. One Zr lies on a 4-fold site of Si, with 4 O at 1.97 to 2.00 Å. Those two atoms are 3.06 Å apart. Its largest moments, in μB, are 0.42 on Zr and 0.26 on Zr.", "energy_eV": {"HSE06": -7093.13}, "of_which_Kumagai_Oba_correction_eV": 0.098, "nearest_atoms": ["Zr 0.84 -0.91 0.90", "Zr -0.84 0.91 -0.90", "O 0.47 0.96 0.57", "O -0.25 -1.67 2.33", "O 0.30 1.45 -2.41", "O -2.03 2.23 -0.06", "O 2.73 -0.85 1.48", "O 0.91 -2.31 -0.48", "O -2.09 -0.44 -1.69"], "next_state_found": {"method": "HSE06", "higher_by_eV": {"HSE06": 0.56}, "net_spin_μB": 1, "structure": "One Zr lies 0.71 Å from a 4-fold site of Si, with 5 O at 1.98 to 2.78 Å. One Zr lies 0.35 Å from a 4-fold site of Si, with 5 O at 1.87 to 2.68 Å. Those two atoms are 3.41 Å apart. Its largest moments, in μB, are 0.70 on Zr."}}], "search": {"charges_tried": [-2, -1, 0, 1], "r2SCAN_relaxations_in_the_small_cell": 178, "r2SCAN_relaxations_in_the_main_cell": 23, "HSE06_relaxations": 17}, "host_crystal": {"lattice": "relaxed in r²SCAN", "primitive_cell_Å": ["4.9208 0.0000 0.0000", "-2.4604 4.2615 0.0000", "0.0000 0.0000 5.4165"], "atoms_Å": ["Si 2.3079 0.0000 3.6110", "Si -1.1539 1.9987 1.8055", "Si 1.3064 2.2628 0.0000", "O -1.0889 3.1153 2.9720", "O 0.3069 1.7608 1.1665", "O 0.7820 3.6469 4.7775", "O 3.2424 0.6146 2.4444", "O 1.3715 1.1462 4.2499", "O 2.7673 2.5007 0.6389"], "static_permittivity_in_r2SCAN_xx_yy_zz": [4.4, 4.4, 4.6], "supercells": {"small": {"atoms": 72, "nearest_image_Å": 10.1}, "main": {"atoms": 144, "nearest_image_Å": 13, "matrix": [[-2, 1, 0], [-2, -3, 0], [2, 1, 2]], "k_point": [0.23, -0.23, -0.25]}, "large": {"atoms": 288, "nearest_image_Å": 16.9}}}, "notes_on_the_results": {"notes_with_values_in_HSE06_unless_they_name_another_method": ["Zr_Si–Zr_Si(-2) has a state in which atoms of the host have left their sites to take the further electrons, which isn't counted. It would lie under the more positive charges for a Fermi level above 6.88 eV.", "Zr_Si(-2) has a state in which atoms of the host have left their sites to take the further electrons, which isn't counted. It would lie under the more positive charges for a Fermi level above 7.19 eV."]}, "run_times": ["search of many r²SCAN relaxations, four at a time, in the small cell, 5 runs (72 atoms): 673 to 1,123 s each on 16 vCPUs (AMD EPYC).", "r²SCAN relaxation, in the main cell, 24 runs: 29 to 203 s each on 8 vCPUs (AMD EPYC).", "HSE06 band edges, in the primitive cell (9 atoms): 14 s on 32 vCPUs (AMD EPYC).", "r²SCAN band edges, in the primitive cell, 2 runs (9 atoms): 5 to 16 s each on 32 vCPUs (AMD EPYC).", "HSE06 relaxation, in the main cell, 18 runs: 5 to 23 s each on one H100.", "r²SCAN relaxation, in the large cell: 27 s on 32 vCPUs (AMD EPYC).", "r²SCAN relaxation, in the large cell, 3 runs: 6 to 10 s each on one H100.", "PBE0 relaxation, in the main cell, 4 runs: 5 to 9 s each on one H100.", "PBE0 band edges, in the primitive cell (9 atoms): 12 s on 32 vCPUs (AMD EPYC)."]}